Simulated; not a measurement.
{"formula": "Y3Co2Ga", "space_group": "P4/mmm", "property": "plasma frequency and Fermi velocity", "method": {"name": "r²SCAN", "program": "The DFT code and BoltzTraP2 26.3.1", "known_error": "In our tests on 28 metals, its plasma frequencies missed the measured ones by 13% in the median and were mostly too high, most of all in the magnets Fe and FeSn, at 1.7 and 2.6 times the measured."}, "notes": ["BoltzTraP2 interpolated the bands from 583 irreducible k-points. The sums over the Fermi surface are at 300 K, without spin–orbit coupling. The plasma frequency is Drude's, unscreened. All electrons are taken to have one mean free path λ, which isn't calculated. Correlations that make electrons heavier are left out.", "These are the figures of the magnetic order that is given, and can change much with that order.", "The remaining notes are on the crystal's structure and ground state.", "r²SCAN puts the magnetic metals Cr, Fe and Co too low in energy beside many of their compounds, so one that has been made can seem unstable, most of all where that element is among its competing phases.", "r²SCAN can give a metal moments that are too large, or that the real one lacks, and can choose the wrong order."], "caution": "The crystal's structure or ground state is in some doubt; see the notes after the results.", "values": {"plasma_frequency_eV": 3.24, "rms_fermi_velocity_1e5_m_per_s": 4.46, "resistivity_times_mean_free_path_1e-16_ohm_m2": 22.2, "lowest_plasma_frequency_eV": 0.84, "highest_plasma_frequency_eV": 3.93, "resistivity_times_mean_free_path_along_best_axis_1e-16_ohm_m2": 15.4, "resistivity_times_mean_free_path_along_worst_axis_1e-16_ohm_m2": 189}, "structure": {"cell": {"a": 3.457, "c": 10.428}, "sites": [["Y", "1a", 0, 0, 0], ["Y", "2g", 0, 0, 0.3196], ["Co", "2h", 0.5, 0.5, 0.1662], ["Ga", "1d", 0.5, 0.5, 0.5]], "relaxed_in": "r²SCAN", "starting_structure": "a guess, made by putting other elements into a known structure and scaling its cell"}, "ground_state": {"method": "r²SCAN", "program": "dft", "energy_above_hull_meV_per_atom": 37, "magnetic_order": "antiferromagnetic"}, "notes_on_the_results": {"notes": ["The plasma frequency is 3.93 eV in the ab plane and 0.84 along c, with a root mean square of 3.24. On their own k-mesh, these sums have 0.42 states per eV and atom at the Fermi level.", "The resistivity times λ is 15.4 × 10⁻¹⁶ Ω m² in the ab plane and 189 along c, with a harmonic mean of 22.2.", "The remaining notes are on the crystal's structure and ground state.", "The crystal's relaxation moved far from the starting structure."]}, "run_times": {"this_property": ["r²SCAN single point with band energies, 7 runs (12 atoms, 392 k-points, spin-polarised): from 16 s (bands at 56 k-points) to 53 s (bands at 320 k-points) on 16 vCPUs (AMD EPYC), summing to 4.6 min.", "BoltzTraP2, band interpolation and Boltzmann transport, 4 runs (12 atoms, 12 bands): from 6 s (220 irreducible k-points) to 10 s (102 irreducible k-points) on 4 vCPUs (Intel Xeon), summing to 34 s.", "Together these used 76 vCPU-minutes."]}}